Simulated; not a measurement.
{"formula": "Rb2SrSnBr6", "space_group": "P2_1/c", "property": "Bader charges", "method": {"name": "r²SCAN+rVV10, with Bader's analysis of the density", "program": "our DFT code", "known_error": "In our tests on over 100 crystals, our DFT code's and VASP's mean charges of an element differed by 0.01 e in the median, and by about 0.3 e at most, in perchlorates, where our DFT code's match a calculation with all the electrons."}, "notes": ["A Bader charge is not an oxidation state: in a salt it's usually smaller, and in an alloy it also counts how the atoms share the space.", "Our own script averages the atoms' charges, and gives any maximum of the density on a bond between two like atoms of a non-metal or metalloid to those atoms.", "The values leave out spin–orbit coupling.", "The remaining notes are on the crystal's structure and ground state.", "The gap of a halide in r²SCAN+rVV10 is typically 25 to 35% too narrow, by our tests.", "With spin–orbit coupling a gap in r²SCAN+rVV10 is usually too narrow, so it needn't be nearer the real one than the gap without."], "values": {"mean_charges_e": {"Rb": 0.85, "Sr": 1.58, "Sn": 1.22, "Br": -0.75}, "mean_basin_volumes_Å3": {"Rb": 29.2, "Sr": 19.3, "Sn": 23.2, "Br": 43.7}}, "structure": {"cell": {"a": 7.684, "b": 8.385, "c": 13.642, "beta": 123.67}, "sites": [["Rb", "4e", 0.2861, 0.0887, 0.7512], ["Sr", "2a", 0, 0, 0], ["Sn", "2d", 0.5, 0, 0.5], ["Br", "4e", 0.1411, 0.0282, 0.2533], ["Br", "4e", 0.2367, 0.6889, 0.0543], ["Br", "4e", 0.3766, 0.193, 0.0545]], "relaxed_in": "r²SCAN+rVV10", "starting_structure": "a calculated one from the Alexandria database"}, "ground_state": {"method": "r²SCAN+rVV10", "program": "our DFT code", "energy_above_hull_meV_per_atom": 39, "magnetic_order": "none"}, "run_times": {"this_property": ["Our DFT code, r²SCAN+rVV10 single point with Bader charges (20 atoms, 60 k-points): 21 s on 16 vCPUs (Intel Xeon)."]}}